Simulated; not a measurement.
{"formula": "Co2MnIn", "space_group": "P4/mmm", "property": "Bader charges", "method": {"name": "r²SCAN, with Bader's analysis of the density", "program": "our DFT code", "known_error": "In our tests on over 100 crystals, our DFT code's and VASP's mean charges of an element differed by 0.01 e in the median, and by about 0.3 e at most, in perchlorates, where our DFT code's match a calculation with all the electrons."}, "notes": ["A Bader charge is not an oxidation state: in a salt it's usually smaller, and in an alloy it also counts how the atoms share the space.", "Our own script averages the atoms' charges, and gives any maximum of the density on a bond between two like atoms of a non-metal or metalloid to those atoms.", "Electrons between the atoms, as in an electride, count as an atom's unless the density has a maximum there.", "The remaining notes are on the crystal's structure and ground state.", "r²SCAN puts the magnetic metals Cr, Fe and Co too low in energy beside many of their compounds, so one that has been made can seem unstable, most of all where that element is among its competing phases.", "r²SCAN can give a metal moments that are too large, or that the real one lacks, and can choose the wrong order."], "values": {"mean_charges_e": {"Co": -0.36, "Mn": 0.5, "In": 0.22}, "mean_basin_volumes_Å3": {"Co": 13.3, "Mn": 11.3, "In": 16.0}}, "structure": {"cell": {"a": 3.019, "c": 5.917}, "sites": [["Co", "2g", 0, 0, 0.2292], ["Mn", "1c", 0.5, 0.5, 0], ["In", "1d", 0.5, 0.5, 0.5]], "relaxed_in": "r²SCAN", "starting_structure": "a calculated one from the Alexandria database"}, "ground_state": {"method": "r²SCAN", "program": "our DFT code", "energy_above_hull_meV_per_atom": 146, "magnetic_order": "antiferromagnetic"}, "run_times": {"this_property": ["Our DFT code, r²SCAN single point with Bader charges (8 atoms, 1,936 k-points, spin-polarised): 14 s on 16 vCPUs (AMD EPYC)."]}}